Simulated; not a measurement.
{"formula": "Mg(BF4)3", "space_group": "P6_3/m", "property": "plasma frequency and Fermi velocity", "method": {"name": "r²SCAN+rVV10", "program": "The DFT code and BoltzTraP2 26.3.1", "known_error": "In our tests on 28 metals, its plasma frequencies missed the measured ones by 13% in the median and were mostly too high, most of all in the magnets Fe and FeSn, at 1.7 and 2.6 times the measured."}, "notes": ["BoltzTraP2 interpolated the bands from 180 irreducible k-points. The sums over the Fermi surface are at 300 K, without spin–orbit coupling. The plasma frequency is Drude's, unscreened. All electrons are taken to have one mean free path λ, which isn't calculated. Correlations that make electrons heavier are left out.", "These are the figures of the magnetic order that is given, and can change much with that order.", "The remaining notes are on the crystal's structure and ground state.", "r²SCAN+rVV10 can give a metal moments that are too large, or that the real one lacks, and can choose the wrong order."], "caution": "Some of these results are doubtful; see the notes after them.", "values": {"plasma_frequency_eV": 1.1, "rms_fermi_velocity_1e5_m_per_s": 1.29, "resistivity_times_mean_free_path_1e-16_ohm_m2": 58.5, "lowest_plasma_frequency_eV": 0.23, "highest_plasma_frequency_eV": 1.87, "resistivity_times_mean_free_path_along_best_axis_1e-16_ohm_m2": 20.5, "resistivity_times_mean_free_path_along_worst_axis_1e-16_ohm_m2": 815, "spin_polarisation_of_current_percent": -100}, "structure": {"cell": {"a": 9.243, "c": 4.912}, "sites": [["Mg", "2c", "1/3", "2/3", 0.25], ["B", "6h", 0.4053, 0.1205, 0.25], ["F", "6h", 0.0492, 0.3406, 0.25], ["F", "6h", 0.3281, 0.2154, 0.25], ["F", "12i", 0.1594, 0.6506, 0.5171]], "relaxed_in": "r²SCAN+rVV10", "starting_structure": "a calculated one from the Alexandria database"}, "ground_state": {"method": "r²SCAN+rVV10", "program": "dft", "energy_above_hull_meV_per_atom": 69, "magnetic_order": "ferromagnetic", "kind_of_order_is_decided_in_this_method": false}, "notes_on_the_results": {"notes": ["The plasma frequency is 0.23 eV in the ab plane and 1.87 along c, with a root mean square of 1.10.", "The resistivity times λ is 815 × 10⁻¹⁶ Ω m² in the ab plane and 20.5 along c, with a harmonic mean of 58.5.", "The mean plasma frequency is 0.00 eV for the majority spin and 1.10 eV for the minority spin, which add in squares. In these sums the two spins have 0.00 and 0.32 states per eV and atom. With one relaxation time, the current's spin polarisation is 100%, in favour of the minority spin.", "Its free electrons move almost only along one direction. Such a metal often opens a gap by a Peierls distortion, which needs a larger cell or less symmetry than the relaxation allows.", "The remaining notes are on the crystal's structure and ground state.", "The crystal's relaxation moved far from the starting structure.", "The magnetic order is undecided, since the lowest states are too close to rank with confidence.", "The ground state's Fermi level lies about 0.3 eV below a gap of about 9.2 eV, with 2 holes between them for every 32 atoms. The crystal's carriers and moments are those of holes in its anions' p bands. A functional without exact exchange spreads such holes too far, and so can a hybrid on the same symmetric structure. A real crystal would probably trap them, on single anions or in bonds between two, and not be a magnetic metal."]}, "run_times": {"this_property": ["r²SCAN+rVV10 single point with band energies, 5 runs (32 atoms, 270 k-points, spin-polarised): from 31 s (bands at 30 k-points) to 78 s (bands at 320 k-points) on 16 vCPUs (AMD EPYC), summing to 4.3 min.", "BoltzTraP2, band interpolation and Boltzmann transport, 3 runs (32 atoms, 13 bands): from 5 s (30 irreducible k-points) to 5 s (180 irreducible k-points) on 4 vCPUs (AMD EPYC), summing to 15 s.", "Together these used 70 vCPU-minutes."]}}